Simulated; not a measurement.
{"formula": "MgCrSF5", "space_group": "P-1", "property": "refractive index and optical absorption", "method": {"name": "r²SCAN+U by independent particles, moved to HSE06's gap, without excitons, local fields, phonons or spin–orbit coupling", "program": "dft", "known_error": "We have no test on magnets, and in our tests on 54 other crystals with direct gaps over 1.2 eV, it missed the refractive index measured below the gap by 3% on average."}, "notes": ["In a magnet one shift for all transitions is crude, and those within an ion's own shell, which colour many such crystals, are missing.", "The onsets share the error of HSE06's gap. In our tests on 44 magnetic insulators of 3d metals, HSE06 missed the measured gap, mostly an edge of absorption, by 0.7 eV on average, and was usually too wide.", "The remaining notes are on the crystal's structure and ground state.", "In our tests on five chlorides and bromides, the gap in r²SCAN with a U was up to 1.5 eV too narrow. We have tested no fluoride, whose gap may be several eV too narrow.", "r²SCAN+U can choose the wrong magnetic order, or give one to a crystal that really has none."], "structure": {"cell": {"a": 5.456, "b": 6.394, "c": 7.351, "alpha": 109.01, "beta": 92.08, "gamma": 114}, "sites": [["Mg", "2i", 0.2886, 0.5563, 0.4111], ["Cr", "1a", 0, 0, 0], ["Cr", "1b", 0, 0, 0.5], ["S", "2i", 0.4837, 0.1446, 0.0101], ["F", "2i", 0.0249, 0.7036, 0.4921], ["F", "2i", 0.0457, 0.9306, 0.2322], ["F", "2i", 0.0734, 0.3323, 0.1485], ["F", "2i", 0.3855, 0.1638, 0.6035], ["F", "2i", 0.4907, 0.632, 0.6653]], "relaxed_in": "r²SCAN+U (U = 1 eV on Cr)", "starting_structure": "a calculated one from the Alexandria database"}, "values": {"refractive_index_at_long_wavelengths": 1.8, "electronic_permittivity": 3.26, "refractive_index_at_589_nm": 1.92, "refractive_index_at_589_nm_by_polarisation": {"at 20° from c": 1.68, "at 64° from a": 1.85, "at 26° from a": 2.2}, "birefringence_at_long_wavelengths": 0.367, "birefringence_at_589_nm": 0.519, "abbe_number": null, "onset_of_direct_absorption_at_1_per_μm_eV": 3.04, "onset_above_band_gap_eV": 1.0, "onset_of_direct_absorption_at_10_per_μm_eV": 3.29, "direct_absorption_at_589_nm_per_μm": 0, "efficiency_of_an_ideal_solar_cell_0.5_μm_thick_by_direct_absorption_percent": 4.5}, "ground_state": {"method": "r²SCAN+U", "program": "dft", "energy_above_hull_meV_per_atom": 186, "magnetic_order": "antiferromagnetic"}, "notes_on_the_results": {"notes": ["Every transition is moved up by 0.91 eV, which makes the least direct gap 2.15 eV, as in HSE06. The band gap in HSE06 is 2.04 eV, and without phonons nothing is absorbed between the two.", "The transition across r²SCAN+U's least direct gap is forbidden or nearly so: its Kane energy 2|p|²/m is under 0.01 eV. The first transition at that point whose mean Kane energy is 1 eV or more lies 1.46 eV higher.", "Direct absorption that is under 1 per μm, but can still matter in a thick piece, begins at the least direct gap of 2.15 eV.", "Some polarisation reaches 1 per μm at 3.02 eV, and at 3.23 eV all of them do, a spread of 0.21 eV. The first polarisation lies at 29° from a and the last at 57° from a, 85° apart.", "Up to 9 eV, the mean ε₂, smoothed, has peaks of 5.3 at 3.7 eV, 1.2 at 5.5 eV and 1.1 at 6.2 eV.", "The mean index rises by 0.1147 from 656 to 486 nm, for an Abbe number of 8.0, which doesn't count, since the crystal absorbs at or near those wavelengths.", "Sunlight (AM1.5G) offers 13.8 mA/cm² above the band gap of 2.04 eV, of which a film 500 nm thick on a mirror, with no reflection at its front, absorbs 2.9 by direct transitions. With only the radiative loss of a perfect absorber with that gap, a film's efficiency would be 4.5%.", "The remaining notes are on the crystal's structure and ground state.", "The crystal's relaxation began in space group P1 with 16 atoms in the primitive cell, and ended within 0.03 Å of the higher symmetry of space group P-1."]}, "run_times": {"this_property": ["HSE06 single point with band energies (32 atoms, 18 k-points, bands at 8 k-points, spin-polarised): 3.7 min on 16 vCPUs (AMD EPYC).", "r²SCAN+U single point with independent-particle optics, 2 runs (32 atoms, 108 k-points, spin-polarised): 3.8 min (1 k-point for the optics, 61 empty bands) and 2.6 h (114 empty bands) on 16 vCPUs (AMD EPYC).", "Together these used 43 vCPU-hours."]}}